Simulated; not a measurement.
{"material": "amorphous Sn₃₇In₂₇Si₂₂Ga₁₄ oxide", "nominal_atomic_percent": {"Ga": 5.01, "In": 9.66, "O": 64.22, "Si": 7.87, "Sn": 13.24}, "how_its_cells_were_made": "The learned potential PET-MAD-S 1.6 cooled 6 melts of about 98 atoms (starting temperature 3700 to 4200 K) at 81 to 92 K/ps, with its pressure corrected to DFT's, to 45% of their starting temperature, and then to 300 K in a few ps. VASP, in r²SCAN+rVV10 without spin, then relaxed each glass's atoms and volume at 0 K. Springs kept the hot anions from pairing. So fast a quench leaves more disorder than a real glass has, and the composition may really crystallise or unmix.", "cell": "Number 1 of 6. One cell's values scatter about the glass's.", "atoms_in_the_cell": {"Ga": 5, "In": 9, "O": 63, "Si": 8, "Sn": 13}, "structure": {"method": "A learned potential's quench, last relaxed in r²SCAN+rVV10 by our DFT code.", "cubic_cell_side_angstrom": 10.742, "positions_angstrom": {"Ga": [[4.59, 7.44, 8.46], [3.2, 5.66, 2.36], [6.71, 7.45, 6.16], [5.87, 1.23, 4.35], [9.33, 6.96, 4.83]], "In": [[9.11, 5.54, 1.98], [1.09, 0.16, 2.81], [4.04, 4.19, 9.63], [6.08, 3.21, 1.69], [9.17, 4.89, 7.68], [3.66, 10.51, 6.0], [1.5, 3.55, 1.35], [10.54, 0.97, 5.78], [7.53, 10.2, 10.11]], "O": [[3.67, 8.81, 9.2], [3.09, 10.24, 2.97], [1.59, 7.45, 7.38], [8.35, 3.43, 6.37], [8.87, 7.39, 3.06], [2.08, 3.74, 8.7], [10.34, 2.7, 4.55], [4.64, 4.37, 2.72], [7.68, 2.54, 0.49], [2.86, 10.3, 0.45], [8.85, 0.34, 7.07], [5.07, 9.82, 4.67], [9.88, 1.04, 1.92], [1.53, 5.01, 2.96], [5.43, 1.38, 2.49], [6.93, 2.09, 8.78], [0.37, 9.63, 6.65], [9.3, 0.48, 9.97], [2.4, 3.51, 5.15], [7.47, 4.41, 2.9], [4.12, 1.62, 4.89], [6.51, 7.2, 4.25], [6.44, 0.91, 6.1], [8.43, 6.57, 6.38], [2.15, 2.09, 2.83], [5.96, 4.02, 10.5], [0.35, 4.88, 6.55], [6.52, 6.49, 1.56], [3.97, 6.51, 3.92], [5.95, 6.94, 9.6], [4.73, 3.03, 7.8], [7.18, 4.61, 8.44], [7.91, 1.51, 3.74], [0.93, 2.07, 10.7], [1.41, 8.14, 10.48], [8.43, 6.17, 10.61], [0.05, 6.71, 1.13], [9.35, 8.73, 9.05], [5.66, 0.22, 10.63], [0.38, 1.48, 7.77], [1.39, 10.37, 9.21], [6.26, 3.22, 4.77], [5.15, 8.0, 6.87], [2.52, 8.83, 5.31], [9.62, 5.14, 4.16], [7.51, 8.46, 0.45], [6.54, 10.28, 8.23], [3.7, 2.05, 10.07], [10.01, 10.58, 4.1], [0.33, 7.43, 5.01], [3.48, 0.6, 7.85], [10.15, 3.81, 1.45], [3.55, 5.9, 8.53], [7.8, 10.09, 2.49], [9.05, 3.49, 9.47], [2.57, 7.49, 2.09], [0.44, 9.18, 1.97], [7.59, 9.11, 5.96], [5.2, 8.85, 2.13], [5.89, 5.43, 6.07], [10.69, 5.78, 8.95], [2.96, 4.85, 0.66], [1.77, 0.85, 5.03]], "Si": [[8.89, 0.38, 3.04], [2.43, 9.37, 9.96], [1.17, 7.91, 1.42], [2.66, 2.1, 4.42], [7.36, 3.41, 9.68], [6.95, 6.94, 0.06], [1.15, 8.3, 6.09], [7.34, 10.47, 6.77]], "Sn": [[3.85, 8.5, 3.72], [0.71, 4.41, 4.66], [6.34, 3.6, 6.85], [10.09, 7.25, 10.06], [5.15, 1.19, 8.84], [9.66, 2.23, 0.24], [5.68, 5.32, 4.11], [4.49, 10.64, 1.51], [1.68, 5.53, 7.91], [7.1, 8.24, 2.58], [8.41, 3.36, 4.39], [1.98, 1.74, 8.96], [10.28, 10.4, 8.38]]}}, "density": {"method": "The volume that VASP's r²SCAN+rVV10 gave after the learned potential's quench.", "known_error": "It was 4% from the measured density (root mean square) in 45 oxide glasses and dense films.", "g_per_cm3": 5.57}, "thermal_conductivity": {"method": "Calculated by the harmonic theory of Allen and Feldman, in r²SCAN+rVV10 without spin, by our plane-wave PAW DFT code. That relaxed the cell's atoms again at its volume, to 0.003 eV/Å, and found its force constants by perturbation theory, at 500 eV and Γ. They were interpolated to 4×4×4 wavevectors, with the long-ranged forces of the Born charges. A mode's diffusivity sums its couplings to the others by the heat flux, and we gave that sum's delta function a Gaussian's standard deviation of 1.2 meV, which is four spacings of the lower half of the modes. The modes have Bose–Einstein statistics, and the structure is frozen at every temperature. Anharmonicity, the long free paths of sound waves, any electrons' heat and a film's interfaces are left out.", "known_error": "It usually reads low, and it failed its check on films. For about 55 bulk oxide glasses at room temperature, it gave a median 0.8 of the measured value, and 0.65 to 1.1 for eight in ten. About a quarter of those were measured as diffusivities, which we multiplied by our own heat capacities. For 19 oxide and nitride films the median was 0.8 too, but that range was 0.5 to 1.6, and it predicted the changes between one laboratory's films no better than assuming none. In–Zn and In–Ga–Zn oxides read 0.45 to 0.75, and no oxide of Hf or Zr could be checked. Other temperatures are nearly unchecked, and the cold values can be much lower still, as Si₃N₄'s was at 100 K.", "at_300_k_w_per_m_k": 0.706, "along_x_y_and_z_at_300_k_w_per_m_k": [0.758, 0.693, 0.667], "by_temperature_w_per_m_k": {"100 K": 0.401, "150 K": 0.524, "200 K": 0.607, "250 K": 0.665, "300 K": 0.706, "400 K": 0.757, "500 K": 0.786, "600 K": 0.803}}, "dielectric_response": {"method": "Perturbation theory in r²SCAN+rVV10 by our DFT code, on a shifted 2×2×2 mesh, with the ions' part from the harmonic modes at Γ. One soft mode can dominate that part in a cell.", "known_error": "These weren't themselves checked against measurements. In 356 oxide cells both constants were a median 2% above those of a method in VASP, whose static constant erred by about 25% against measured oxides. That one was 1.6 to 1.8 times too high for five of nine films with much La or Zr, and only 0.4 to 0.6 of the four highest measured constants, those of Nb₂O₅, SrTa₂O₆, LaLuO₃ and a bismuth borate.", "electronic_dielectric_constant": 3.67, "static_dielectric_constant": 13.1, "mean_born_charges_e": {"Ga": 3.08, "In": 3.31, "O": -1.96, "Si": 3.32, "Sn": 3.97}}, "run_times": ["r²SCAN+rVV10 relaxation, perturbation theory with a field and Allen–Feldman sums in our DFT code (98 atoms): 558 s on 16 vCPUs (AMD EPYC)."]}